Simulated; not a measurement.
{"formula": "CuMnAsO6", "space_group": "P-31c", "property": "plasma frequency and Fermi velocity", "method": {"name": "r²SCAN+U (U = 3 eV on Cu and 1.7 eV on Mn)", "program": "The DFT code and BoltzTraP2 26.3.1", "known_error": "In our tests on 28 metals, its plasma frequencies missed the measured ones by 13% in the median and were mostly too high, most of all in the magnets Fe and FeSn, at 1.7 and 2.6 times the measured."}, "notes": ["BoltzTraP2 interpolated the bands from 390 irreducible k-points. The sums over the Fermi surface are at 300 K, without spin–orbit coupling. The plasma frequency is Drude's, unscreened. All electrons are taken to have one mean free path λ, which isn't calculated. Correlations that make electrons heavier are left out.", "These figures depend on the U, and this method can leave a real Mott insulator metallic.", "These are the figures of the magnetic order that is given, and can change much with that order.", "The remaining notes are on the crystal's structure and ground state.", "r²SCAN+U can choose the wrong magnetic order, or give one to a crystal that really has none."], "caution": "Some of these results are doubtful; see the notes after them.", "structure": {"cell": {"a": 4.797, "c": 8.563}, "sites": [["Cu", "2b", 0, 0, 0], ["Mn", "2c", "1/3", "2/3", 0.25], ["As", "2d", "2/3", "1/3", 0.25], ["O", "12i", 0.0079, 0.3601, 0.6316]], "relaxed_in": "r²SCAN+U (U = 3 eV on Cu and 1.7 eV on Mn)", "starting_structure": "a calculated one from the Alexandria database"}, "values": {"plasma_frequency_eV": 0.81, "rms_fermi_velocity_1e5_m_per_s": 1.02, "resistivity_times_mean_free_path_1e-16_ohm_m2": 85.4, "lowest_plasma_frequency_eV": 0.55, "highest_plasma_frequency_eV": 1.16, "resistivity_times_mean_free_path_along_best_axis_1e-16_ohm_m2": 44.1, "resistivity_times_mean_free_path_along_worst_axis_1e-16_ohm_m2": 161, "spin_polarisation_of_current_percent": 100}, "ground_state": {"method": "r²SCAN+U", "program": "dft", "energy_above_hull_meV_per_atom": 112, "magnetic_order": "ferrimagnetic"}, "notes_on_the_results": {"notes": ["The plasma frequency is 0.55 eV in the ab plane and 1.16 along c, with a root mean square of 0.81.", "The resistivity times λ is 161 × 10⁻¹⁶ Ω m² in the ab plane and 44.1 along c, with a harmonic mean of 85.4.", "The mean plasma frequency is 0.81 eV for the majority spin and 0.00 eV for the minority spin, which add in squares. In these sums the two spins have 0.23 and 0.00 states per eV and atom. With one relaxation time, the current's spin polarisation is 100%, in favour of the majority spin.", "In this method it has few carriers, whose number rests on a slight overlap of the bands, so these figures are only rough.", "The remaining notes are on the crystal's structure and ground state.", "The Cu and Mn ions lie on a symmetry axis and, by a rough count from the net moment, may have their d level partly filled, and no run started from a Jahn–Teller distortion that alternates from ion to ion. So r²SCAN+U could have missed a gap that needs such a distortion, or an order of the orbitals or charges.", "The crystal comes out as a metal with its U, which suits insulators: a U favours moments, and an order of charges or orbitals that would open a gap can be missed."]}, "run_times": {"this_property": ["r²SCAN+U single point with band energies, 5 runs (18 atoms, 600 k-points, spin-polarised): from 27 s (bands at 168 k-points) to 48 s (bands at 390 k-points) on 16 vCPUs (AMD EPYC), summing to 3.3 min.", "BoltzTraP2, band interpolation and Boltzmann transport, 3 runs (18 atoms, 9 bands): from 4 s (72 irreducible k-points) to 5 s (390 irreducible k-points) on 4 vCPUs (Intel Xeon), summing to 14 s.", "Together these used 53 vCPU-minutes."]}}